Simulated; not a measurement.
{"formula": "Co2CuAl3", "space_group": "P4/mmm", "property": "plasma frequency and Fermi velocity", "method": {"name": "r²SCAN", "program": "The DFT code and BoltzTraP2 26.3.1", "known_error": "In our tests on 28 metals, its plasma frequencies missed the measured ones by 13% in the median and were mostly too high, most of all in the magnets Fe and FeSn, at 1.7 and 2.6 times the measured."}, "notes": ["BoltzTraP2 interpolated the bands from 1680 irreducible k-points. The sums over the Fermi surface are at 300 K, without spin–orbit coupling, averaged over magnetic domains. The plasma frequency is Drude's, unscreened. All electrons are taken to have one mean free path λ, which isn't calculated. Correlations that make electrons heavier are left out.", "These are the figures of the magnetic order that is given, and can change much with that order.", "The remaining notes are on the crystal's structure and ground state.", "r²SCAN puts the magnetic metals Cr, Fe and Co too low in energy beside many of their compounds, so one that has been made can seem unstable, most of all where that element is among its competing phases.", "r²SCAN can give a metal moments that are too large, or that the real one lacks, and can choose the wrong order."], "caution": "The crystal's structure or ground state is in some doubt; see the notes after the results.", "structure": {"cell": {"a": 2.848, "c": 8.803}, "sites": [["Co", "2g", 0, 0, 0.337], ["Cu", "1a", 0, 0, 0], ["Al", "1d", 0.5, 0.5, 0.5], ["Al", "2h", 0.5, 0.5, 0.1797]], "relaxed_in": "r²SCAN", "starting_structure": "a calculated one from the Alexandria database"}, "values": {"plasma_frequency_eV": 4.18, "rms_fermi_velocity_1e5_m_per_s": 5.83, "resistivity_times_mean_free_path_1e-16_ohm_m2": 17.1, "lowest_plasma_frequency_eV": 4.02, "highest_plasma_frequency_eV": 4.26, "resistivity_times_mean_free_path_along_best_axis_1e-16_ohm_m2": 16.5, "resistivity_times_mean_free_path_along_worst_axis_1e-16_ohm_m2": 18.4}, "ground_state": {"method": "r²SCAN", "program": "dft", "energy_above_hull_meV_per_atom": 7, "magnetic_order": "antiferromagnetic"}, "notes_on_the_results": {"notes": ["The plasma frequency is 4.26 eV in the ab plane and 4.02 along c, with a root mean square of 4.18. On their own k-mesh, these sums have 0.23 states per eV and atom at the Fermi level.", "The resistivity times λ is 16.5 × 10⁻¹⁶ Ω m² in the ab plane and 18.4 along c, with a harmonic mean of 17.1.", "The remaining notes are on the crystal's structure and ground state.", "In its magnetic order, a distortion strains the crystal by up to 0.9%, which is averaged out in the structure that is given."]}, "run_times": {"this_property": ["r²SCAN single point with band energies, 10 runs (12 atoms, 576 k-points, spin-polarised): from 22 s (bands at 98 k-points) to 41 s (bands at 320 k-points) on 16 vCPUs (AMD EPYC), summing to 5.1 min.", "BoltzTraP2, band interpolation and Boltzmann transport, 4 runs (12 atoms): from 5 s (10 bands, 98 irreducible k-points) to 23 s (12 bands, 1,680 irreducible k-points) on 4 vCPUs (Intel Xeon), summing to 44 s.", "Together these used 85 vCPU-minutes."]}}